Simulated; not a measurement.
{"formula": "GaAlP2S8", "space_group": "P222", "property": "electronic permittivity and Born charges", "method": {"name": "HSE06 perturbation theory, with the ions held, on the structure from r²SCAN+rVV10", "program": "dft", "known_error": "In our tests of HSE06 on 19 crystals without moments, the electronic permittivity was typically 2% from the measured one, and at worst 35% too low."}, "notes": ["The indices and the reflectance, at normal incidence, hold well below the gap and above the vibrations, and the polarisability is by Clausius and Mossotti's relation. A single permittivity is a mean over directions, and the single index and the reflectance follow from the mean electronic permittivity. The principal indices are listed lowest first, and the birefringence is their spread.", "Tensors have x along a and y in the plane of a and b, and a Born tensor is that of the atom at its site's listed position, with a row for each direction of the field. An element's sites are numbered in the structure's order.", "The structure's stability wasn't tested in HSE06.", "The remaining notes are on the crystal's structure and ground state.", "The gap in r²SCAN+rVV10 is typically 20 to 30% too narrow, by our tests."], "caution": "The crystal's structure or ground state is in some doubt; see the notes after the results.", "values": {"electronic_permittivity": 3.84, "refractive_index": 1.96, "principal_refractive_indices": [1.883, 1.959, 2.036], "birefringence": 0.153, "reflectance_below_the_gap": 0.105, "electronic_polarisability_Å3_per_formula_unit": 35.1, "electronic_permittivity_tensor": [[3.84, 0, 0], [0, 4.14, 0], [0, 0, 3.54]], "born_charges_e": [{"site": "Ga", "mean": 2.2, "tensor": [[1.1, 0, 0], [0, 3.96, 0], [0, 0, 1.53]]}, {"site": "Al", "mean": 2.15, "tensor": [[4.07, 0, 0], [0, 1.07, 0], [0, 0, 1.3]]}, {"site": "P1", "mean": 2.45, "tensor": [[1.39, 0, 0], [0, 4.49, 0], [0, 0, 1.48]]}, {"site": "P2", "mean": 2.29, "tensor": [[3.5, 0, 0], [0, 1.51, 0], [0, 0, 1.86]]}, {"site": "S1", "mean": -1.17, "tensor": [[-0.67, 0.1, -0.36], [0.16, -2.09, 0.16], [-0.41, 0.04, -0.74]]}, {"site": "S2", "mean": -1.11, "tensor": [[-1.84, -0.21, -0.19], [-0.17, -0.67, -0.27], [-0.16, -0.34, -0.8]]}]}, "structure": {"cell": {"a": 5.649, "b": 5.728, "c": 9.343}, "sites": [["Ga", "1a", 0, 0, 0], ["Al", "1f", 0.5, 0, 0.5], ["P", "1c", 0, 0.5, 0], ["P", "1d", 0, 0, 0.5], ["S", "4u", 0.2128, 0.2781, 0.1168], ["S", "4u", 0.2252, 0.2051, 0.6199]], "relaxed_in": "r²SCAN+rVV10", "starting_structure": "a calculated one, made by putting other elements into a structure from the Materials Project or the Crystallography Open Database and relaxing it with the learned potential PET-OMat"}, "ground_state": {"method": "r²SCAN+rVV10", "program": "dft", "energy_above_hull_meV_per_atom": 38, "magnetic_order": "none"}, "notes_on_the_results": {"notes": ["The remaining notes are on the crystal's structure and ground state.", "The crystal's relaxation moved far from the starting structure."]}, "run_times": {"this_property": ["HSE06 single point (12 atoms, 18 k-points): 14 s on 16 vCPUs (AMD EPYC).", "HSE06 DFPT permittivity and Born charges with their ground state (12 atoms, 18 k-points, further k-points of its own for the field's response): 38 s on 16 vCPUs (AMD EPYC).", "Together these used 14 vCPU-minutes."]}}